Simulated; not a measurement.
{"formula": "LaMg2Cu2Sn2", "space_group": "R-3m", "property": "orbital make-up of the electronic states", "method": {"name": "r²SCAN, with Löwdin's projections of the states", "program": "our DFT code", "known_error": "In our tests on 61 crystals, our DFT code and VASP agreed within 0.05 eV on a centre and 1 point on a share nine times in ten, but another choice of orbitals often changes a share by 10 to 60% of itself, and typically moves a centre by 0.1 eV, or by 0.3 for an early metal's d and 0.7 for a metal's p."}, "notes": ["Our DFT code projects the states on free atoms' orbitals, made orthogonal by Löwdin's method, and our own script averages over energy, so counts and shares are approximate.", "A shell's centre is the mean energy of the middle 80% of its filled states, over all its element's atoms, and its marks are the means around their 10% and 90% points. Its count includes its share of the bonds, so a formally empty shell has one too.", "Energies are from the Fermi level, and states are counted down to −12 eV, or −17 for La 5d, Sn 5s and Sn 5p. A shell may have gaps between its marks, so its centre is a mean and needn't be a level. Weight in a distant band can pull a mark far out, and the centre too.", "Densities of states are of both spins, and are converged to about 5%, except beside narrow peaks and in dips. Those at the Fermi level are averaged over about 0.1 eV, so beside a steep edge they take in its tail.", "The rest of the states lies in shells that aren't named, such as most elements' outer s, or in no orbital, as between the atoms. Most metals' empty p shells aren't projected on, so their neighbours' counts and shares take in part of that weight.", "The d shell of La is wide enough to take in part of the neighbours' states, so its weight in the filled states and at the Fermi level can be too high.", "The f shell of La is empty in the free atom, so its count is mixed in from other states, and its weight in the filled states and at the Fermi level depends much on the projection.", "These states are calculated without spin–orbit coupling, which would split Sn 5p."], "structure": {"cell": {"a": 4.526, "c": 26.024}, "sites": [["La", "3a", 0, 0, 0], ["Mg", "6c", 0, 0, 0.1349], ["Cu", "6c", 0, 0, 0.4174], ["Sn", "6c", 0, 0, 0.252]], "relaxed_in": "r²SCAN", "starting_structure": "a calculated one from the Alexandria database"}, "values": {"filled_shells": {"La 5d": {"electrons_per_atom": 2.3, "centre_eV": -2.22, "lower_mark_eV": -6.6, "upper_mark_eV": -0.3}, "La 4f": {"electrons_per_atom": 0.1, "centre_eV": -1.79, "lower_mark_eV": -4.5, "upper_mark_eV": -0.3}, "Cu 3d": {"electrons_per_atom": 9.8, "centre_eV": -3.28, "lower_mark_eV": -4.0, "upper_mark_eV": -2.5}, "Sn 5s": {"electrons_per_atom": 1.5, "centre_eV": -8.14, "lower_mark_eV": -9.2, "upper_mark_eV": -4.0}, "Sn 5p": {"electrons_per_atom": 3.8, "centre_eV": -2.89, "lower_mark_eV": -5.1, "upper_mark_eV": -1.1}}, "states_at_the_fermi_level_per_eV_per_atom": 0.24, "mean_states_per_eV_per_atom_in_ranges_from_the_fermi_level": {"−1.5 to 0 eV": 0.36, "−0.3 to 0 eV": 0.26, "0 to 0.3 eV": 0.26, "0 to 1.5 eV": 0.43}, "shares_at_the_fermi_level_percent": {"La 5d": 47, "Sn 5p": 16, "Cu 3d": 6, "La 4f": 4, "Sn 5s": 1, "the rest": 26}, "states_at_the_fermi_level_per_eV_per_atom_of_its_element": {"La 5d": 0.78, "La 4f": 0.064, "Cu 3d": 0.049, "Sn 5s": 0.006, "Sn 5p": 0.13}}, "ground_state": {"method": "r²SCAN", "program": "our DFT code", "energy_above_hull_meV_per_atom": 46, "magnetic_order": "none"}, "notes_on_the_results": {"notes": ["Within 1.5 eV of the Fermi level the density of states, per eV and atom and averaged over about 0.1 eV, is highest (0.99) at the upper end of that range. Within 1.5 eV of the Fermi level it is lowest (0.14) at +0.60 eV."]}, "run_times": {"this_property": ["Our DFT code, r²SCAN single point with density of states (7 atoms, 9×9×9 k-mesh, 17×17×17 k-mesh for the density of states): 29 s on 16 vCPUs (AMD EPYC)."]}}